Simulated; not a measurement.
{"formula": "Pb2PoI2", "space_group": "R-3m", "property": "refractive index and optical absorption", "method": {"name": "r²SCAN with spin–orbit coupling, by independent particles, with the shift that would give HSE06's gap without the coupling, and without excitons, local fields or phonons", "program": "dft", "known_error": "In our tests it missed 15 measured gaps of compounds of Tl, Pb or Bi by 0.4 eV on average, mostly too low, and eight refractive indices were 4% too high."}, "notes": ["Each transition is smeared by 0.1 eV, which limits how well an onset is placed.", "Local fields would lower the index and the absorption most for light polarised perpendicular to its layers. In our tests on four layered semiconductors, that index less the one within the layers was 0.2 to 0.6 too high, so a large birefringence may be half the real one, and a small one many times too small or of the wrong sign.", "In our tests on five halides of Tl or Pb, HSE06's gap with the coupling was 0.4 to 1.0 eV narrower than the measured one.", "The remaining notes are on the crystal's structure and ground state.", "Nearly all the compounds of Po from which the hull is built are copies of like elements' compounds, so a missing competing phase is likelier than usual.", "The ground state's two gaps alone don't show whether spin–orbit coupling has inverted the bands.", "Without spin–orbit coupling, the gap in r²SCAN+rVV10 of a compound of Pb, Bi or Po can be far wider than the real one, as it is in PbTe and Bi₂Te₃.", "With spin–orbit coupling a gap in r²SCAN+rVV10 is usually too narrow, unless the bands are inverted, so it needn't be nearer the real one than the gap without."], "values": {"refractive_index_at_long_wavelengths": 3.79, "electronic_permittivity": 14.3, "refractive_index_at_589_nm": 4.3, "refractive_index_at_589_nm_by_polarisation": {"across c": 3.96, "along c": 5.06}, "birefringence_at_long_wavelengths": 0.5, "birefringence_at_589_nm": 1.104, "abbe_number": null, "onset_of_direct_absorption_at_1_per_μm_eV": 0.66, "onset_above_band_gap_eV": 0.07, "onset_of_direct_absorption_at_10_per_μm_eV": 1.48, "direct_absorption_at_589_nm_per_μm": 46, "efficiency_of_an_ideal_solar_cell_0.5_μm_thick_by_direct_absorption_percent": 18.1}, "structure": {"cell": {"a": 4.622, "c": 32.485}, "sites": [["Pb", "6c", 0, 0, 0.3934], ["Po", "3a", 0, 0, 0], ["I", "6c", 0, 0, 0.2164]], "relaxed_in": "r²SCAN+rVV10", "starting_structure": "a guess, made by putting other elements into another crystal's structure, with its cell estimated from like compounds, by learned potentials and a fit to DFT's volumes"}, "ground_state": {"method": "r²SCAN+rVV10", "program": "dft", "energy_above_hull_meV_per_atom": 17, "magnetic_order": "none"}, "notes_on_the_results": {"notes": ["Every transition is moved up by 0.15 eV, which without the coupling would make the least direct gap 1.71 eV, as in HSE06. The coupling narrows r²SCAN's least direct gap by 1.11 eV, to 0.44 eV, which the shift makes 0.59 eV. It narrows r²SCAN's band gap by 1.11 eV, and the same change turns the 1.71 eV in HSE06 into 0.59 eV.", "Some polarisation reaches 1 per μm at 0.63 eV, and at 1.50 eV all of them do, a spread of 0.87 eV. By axis, it is first reached at 0.63 eV across c and 1.50 eV along c.", "Up to 8 eV, the mean ε₂, smoothed by 0.1 eV, has peaks of 18 at 2.2 eV and 16 at 3.2 eV.", "Light of 589 nm lies above the direct gap, so the index there is the real part of a complex one, which we haven't tested and which can change fast with the wavelength. The mean index doesn't rise from 656 nm to 486, where it is 4.36 and 3.44, so it has no Abbe number.", "Sunlight (AM1.5G) offers 62.6 mA/cm² above the band gap of 0.59 eV, of which a film 500 nm thick on a mirror, with no reflection at its front, absorbs 60.6. With only the radiative loss of a perfect absorber with that gap, a film's efficiency would be 18.1%.", "Without the coupling, by the same functional and shift, absorption would reach 1 per μm at 2.08 eV, which is 0.37 eV above its band gap of 1.71 eV; the spread between polarisations would be 0.20 eV; at 589 nm the absorption would be 1.0 per μm and the index 4.14; a film's efficiency would be 19.7%."]}, "run_times": {"this_property": ["r²SCAN single point, 2 runs (5 atoms): 6 s (50 k-points) and 25 s (242 k-points) on 4 vCPUs (Intel Xeon).", "r²SCAN single point with band energies, 2 runs (5 atoms, 50 k-points): 9 s (bands at 14 k-points) and 14 s (bands at 56 k-points) on 4 vCPUs (Intel Xeon).", "HSE06 single point with band energies (5 atoms, 50 k-points, bands at 2 k-points): 36 s on 16 vCPUs (Intel Xeon).", "r²SCAN+SOC single point with band energies (5 atoms, 50 k-points, with a search for the band edges over many further k-points): 59 s on 16 vCPUs (Intel Xeon).", "r²SCAN+SOC single point with independent-particle optics (5 atoms, 392 k-points, 10,584-point k-mesh for the optics, 68 empty bands): 26 min on 32 vCPUs (Intel Xeon).", "r²SCAN single point with independent-particle optics (5 atoms, 392 k-points, 10,584-point k-mesh for the optics, 34 empty bands): 4.7 min on 16 vCPUs (Intel Xeon).", "r²SCAN single point with independent-particle optics (5 atoms, 100 k-points, 34 empty bands, k·p interpolation between the k-points): 2.6 min on 4 vCPUs (Intel Xeon).", "Together these used 16 vCPU-hours."]}}